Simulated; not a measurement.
{"formula": "KInGe2O6", "space_group": "C2/c", "property": "infrared spectrum", "method": {"name": "r²SCAN, from the harmonic vibrations at Γ and the Born charges", "program": "dft", "known_error": "In our tests of r²SCAN on 200 measured infrared and Raman lines of 41 crystals, half of the frequencies were within 1.6% and nine in ten within 7%, soft ones worst, but no intensity was compared with a measurement."}, "notes": ["By symmetry, the optical modes are 14Ag + 16Bg, seen in Raman spectra alone; and 13Au + 14Bu, seen in infrared spectra alone.", "Only a few kinds of bond are examined in naming a mode's motion, so it may also stretch others.", "The lines are at their harmonic, transverse frequencies. Stability away from Γ wasn't calculated. Intensities are areas, averaged over directions and for a mole of the formula as it's written. A relative one has the largest as 100, and is null where symmetry forbids the line. Brackets give the direction of the field that is absorbed. Only the main shares of the kinetic energy are given.", "The remaining notes are on the crystal's structure and ground state.", "The gap in r²SCAN is typically 20 to 30% too narrow, by our tests."], "caution": "Some of these results are doubtful; see the notes after them.", "values": {"infrared_active_lines": 27, "strongest_line_cm-1": 717, "its_intensity_km_per_mol": 1052, "total_intensity_km_per_mol": 5880, "highest_polar_longitudinal_frequency_cm-1": 903, "lines": [{"frequency_cm-1": 73, "symmetry": "Bg", "relative_intensity": null, "raman_active": true, "kinetic_energy": "Ge 43%, K 32%, O 17%"}, {"frequency_cm-1": 95, "symmetry": "Ag", "relative_intensity": null, "raman_active": true, "kinetic_energy": "Ge 76%, O 22%"}, {"frequency_cm-1": 96, "symmetry": "Bu (⊥ b)", "relative_intensity": 0, "raman_active": false, "kinetic_energy": "K 52%, In 24%, O 18%"}, {"frequency_cm-1": 118, "symmetry": "Bg", "relative_intensity": null, "raman_active": true, "kinetic_energy": "In 65%, O 23%"}, {"frequency_cm-1": 125, "symmetry": "Ag", "relative_intensity": null, "raman_active": true, "kinetic_energy": "Ge 44%, K 27%, O 24%"}, {"frequency_cm-1": 127, "symmetry": "Au (∥ b)", "relative_intensity": 4, "raman_active": false, "kinetic_energy": "In 40%, O 29%, Ge 26%"}, {"frequency_cm-1": 135, "symmetry": "Bu (⊥ b)", "relative_intensity": 0, "raman_active": false, "kinetic_energy": "In 41%, Ge 33%"}, {"frequency_cm-1": 135, "symmetry": "Bg", "relative_intensity": null, "raman_active": true, "kinetic_energy": "K 56%, O 18%"}, {"frequency_cm-1": 140, "symmetry": "Ag", "relative_intensity": null, "raman_active": true, "kinetic_energy": "In 69%"}, {"frequency_cm-1": 159, "symmetry": "Bg", "relative_intensity": null, "raman_active": true, "kinetic_energy": "K 78%"}, {"frequency_cm-1": 162, "symmetry": "Ag", "relative_intensity": null, "raman_active": true, "kinetic_energy": "O 85%"}, {"frequency_cm-1": 176, "symmetry": "Bu (⊥ b)", "relative_intensity": 4, "raman_active": false, "kinetic_energy": "K 68%"}, {"frequency_cm-1": 178, "symmetry": "Bg", "relative_intensity": null, "raman_active": true, "kinetic_energy": "In 59%, Ge 22%"}, {"frequency_cm-1": 187, "symmetry": "Au (∥ b)", "relative_intensity": 0, "raman_active": false, "kinetic_energy": "K 62%, Ge 21%, O 16%"}, {"frequency_cm-1": 199, "symmetry": "Bu (⊥ b)", "relative_intensity": 13, "raman_active": false, "kinetic_energy": "O 34%, K 28%, Ge 26%"}, {"frequency_cm-1": 208, "symmetry": "Bu (⊥ b)", "relative_intensity": 10, "raman_active": false, "kinetic_energy": "O 79%"}, {"frequency_cm-1": 210, "symmetry": "Au (∥ b)", "relative_intensity": 4, "raman_active": false, "kinetic_energy": "O 79%"}, {"frequency_cm-1": 218, "symmetry": "Bu (⊥ b)", "relative_intensity": 6, "raman_active": false, "kinetic_energy": "O 74%, Ge 19%"}, {"frequency_cm-1": 228, "symmetry": "Ag", "relative_intensity": null, "raman_active": true, "kinetic_energy": "K 55%, O 29%"}, {"frequency_cm-1": 232, "symmetry": "Bg", "relative_intensity": null, "raman_active": true, "kinetic_energy": "O 45%, Ge 42%"}, {"frequency_cm-1": 242, "symmetry": "Bg", "relative_intensity": null, "raman_active": true, "kinetic_energy": "O 55%, Ge 20%, K 19%"}, {"frequency_cm-1": 243, "symmetry": "Au (∥ b)", "relative_intensity": 0, "raman_active": false, "kinetic_energy": "Ge 44%, O 40%"}, {"frequency_cm-1": 258, "symmetry": "Au (∥ b)", "relative_intensity": 4, "raman_active": false, "kinetic_energy": "Ge 60%, O 37%"}, {"frequency_cm-1": 261, "symmetry": "Bu (⊥ b)", "relative_intensity": 30, "raman_active": false, "kinetic_energy": "O 63%, Ge 22%"}, {"frequency_cm-1": 266, "symmetry": "Ag", "relative_intensity": null, "raman_active": true, "kinetic_energy": "O 46%, Ge 45%"}, {"frequency_cm-1": 283, "symmetry": "Bg", "relative_intensity": null, "raman_active": true, "kinetic_energy": "O 68%, Ge 18%"}, {"frequency_cm-1": 294, "symmetry": "Ag", "relative_intensity": null, "raman_active": true, "kinetic_energy": "O 87%"}, {"frequency_cm-1": 296, "symmetry": "Bg", "relative_intensity": null, "raman_active": true, "kinetic_energy": "O 84%"}, {"frequency_cm-1": 306, "symmetry": "Bu (⊥ b)", "relative_intensity": 3, "raman_active": false, "kinetic_energy": "O 69%, In 19%"}, {"frequency_cm-1": 306, "symmetry": "Au (∥ b)", "relative_intensity": 19, "raman_active": false, "kinetic_energy": "O 83%"}, {"frequency_cm-1": 319, "symmetry": "Ag", "relative_intensity": null, "raman_active": true, "kinetic_energy": "O 90%"}, {"frequency_cm-1": 332, "symmetry": "Bg", "relative_intensity": null, "raman_active": true, "kinetic_energy": "O 68%, Ge 20%"}, {"frequency_cm-1": 354, "symmetry": "Bu (⊥ b)", "relative_intensity": 48, "raman_active": false, "kinetic_energy": "O 65%, Ge 23%"}, {"frequency_cm-1": 357, "symmetry": "Au (∥ b)", "relative_intensity": 19, "raman_active": false, "kinetic_energy": "O 77%, Ge 21%"}, {"frequency_cm-1": 364, "symmetry": "Au (∥ b)", "relative_intensity": 16, "raman_active": false, "kinetic_energy": "O 90%"}, {"frequency_cm-1": 365, "symmetry": "Ag", "relative_intensity": null, "raman_active": true, "kinetic_energy": "O 69%, Ge 27%"}, {"frequency_cm-1": 400, "symmetry": "Bg", "relative_intensity": null, "raman_active": true, "kinetic_energy": "O 73%, Ge 22%"}, {"frequency_cm-1": 421, "symmetry": "Ag", "relative_intensity": null, "raman_active": true, "kinetic_energy": "O 92%"}, {"frequency_cm-1": 436, "symmetry": "Bu (⊥ b)", "relative_intensity": 20, "raman_active": false, "kinetic_energy": "O 89%"}, {"frequency_cm-1": 467, "symmetry": "Au (∥ b)", "relative_intensity": 8, "raman_active": false, "kinetic_energy": "O 53%, Ge 47%"}, {"frequency_cm-1": 480, "symmetry": "Bg", "relative_intensity": null, "raman_active": true, "kinetic_energy": "O 94%"}, {"frequency_cm-1": 482, "symmetry": "Bu (⊥ b)", "relative_intensity": 30, "raman_active": false, "kinetic_energy": "O 71%, Ge 27%"}, {"frequency_cm-1": 494, "symmetry": "Bg", "relative_intensity": null, "raman_active": true, "kinetic_energy": "O 61%, Ge 39%"}, {"frequency_cm-1": 501, "symmetry": "Au (∥ b)", "relative_intensity": 16, "raman_active": false, "kinetic_energy": "O 98%"}, {"frequency_cm-1": 514, "symmetry": "Ag", "relative_intensity": null, "raman_active": true, "kinetic_energy": "O 78%, Ge 22%"}, {"frequency_cm-1": 704, "symmetry": "Au (∥ b)", "relative_intensity": 0, "raman_active": false, "kinetic_energy": "O 88%", "motion": "stretches Ge–O"}, {"frequency_cm-1": 717, "symmetry": "Bu (⊥ b)", "relative_intensity": 100, "raman_active": false, "kinetic_energy": "O 85%, Ge 15%", "motion": "stretches Ge–O"}, {"frequency_cm-1": 740, "symmetry": "Bg", "relative_intensity": null, "raman_active": true, "kinetic_energy": "O 91%", "motion": "stretches Ge–O"}, {"frequency_cm-1": 760, "symmetry": "Ag", "relative_intensity": null, "raman_active": true, "kinetic_energy": "O 90%", "motion": "stretches Ge–O"}, {"frequency_cm-1": 761, "symmetry": "Bu (⊥ b)", "relative_intensity": 91, "raman_active": false, "kinetic_energy": "O 90%", "motion": "stretches Ge–O"}, {"frequency_cm-1": 785, "symmetry": "Ag", "relative_intensity": null, "raman_active": true, "kinetic_energy": "O 85%, Ge 15%", "motion": "stretches Ge–O"}, {"frequency_cm-1": 794, "symmetry": "Bg", "relative_intensity": null, "raman_active": true, "kinetic_energy": "O 83%, Ge 17%", "motion": "stretches Ge–O"}, {"frequency_cm-1": 818, "symmetry": "Au (∥ b)", "relative_intensity": 97, "raman_active": false, "kinetic_energy": "O 86%", "motion": "stretches Ge–O"}, {"frequency_cm-1": 834, "symmetry": "Bu (⊥ b)", "relative_intensity": 14, "raman_active": false, "kinetic_energy": "O 89%", "motion": "stretches Ge–O"}, {"frequency_cm-1": 845, "symmetry": "Ag", "relative_intensity": null, "raman_active": true, "kinetic_energy": "O 92%", "motion": "stretches Ge–O"}, {"frequency_cm-1": 875, "symmetry": "Au (∥ b)", "relative_intensity": 1, "raman_active": false, "kinetic_energy": "O 98%", "motion": "stretches Ge–O"}, {"frequency_cm-1": 877, "symmetry": "Bg", "relative_intensity": null, "raman_active": true, "kinetic_energy": "O 97%", "motion": "stretches Ge–O"}]}, "structure": {"cell": {"a": 10.346, "b": 9.529, "c": 5.636, "beta": 105.03}, "sites": [["K", "4e", 0, 0.1886, 0.25], ["In", "4e", 0, 0.6029, 0.25], ["Ge", "8f", 0.2148, 0.0893, 0.7892], ["O", "8f", 0.1103, 0.4284, 0.1302], ["O", "8f", 0.1493, 0.016, 0.0225], ["O", "8f", 0.1515, 0.2551, 0.7145]], "relaxed_in": "r²SCAN", "starting_structure": "a calculated one from the Materials Project"}, "ground_state": {"method": "r²SCAN", "program": "dft", "energy_above_hull_meV_per_atom": 0, "magnetic_order": "none"}, "notes_on_the_results": {"notes": ["The second strongest line, at 818 cm⁻¹, is 97% as strong as the strongest, so a small error could make them change places.", "The Born charges, as means over directions and each element's atoms, are 1.18 for K, 3.46 for In, 3.40 for Ge and −1.91 for O. A line's dipole needn't follow from the mean Born charges, since their principal values run from −3.08 to −1.24 for O."]}, "run_times": {"this_property": ["r²SCAN DFPT Γ-point phonons, permittivity and Born charges with their ground state (20 atoms, 40 k-points, further k-points of its own for the field's response): 62 s on 16 vCPUs (Intel Xeon)."]}}